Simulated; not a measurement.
{"formula": "Mg3Hf2", "space_group": "R-3m", "property": "optical response and colour of a metal", "method": {"name": "r²SCAN", "program": "dft", "known_error": "In our tests on 21 metals, its reflectance near 633 nm missed the measured one by 4 percentage points in the median, but by 19 to 28 in copper, TiN and AuAl₂, and in an earlier test by 38 in VN."}, "notes": ["The spectrum is that of independent particles, without local fields or spin–orbit coupling. The free electrons' damping isn't calculated, but taken as 0.1 eV. The transitions between bands are smeared by 0.1 eV, and their lifetimes, which would smooth peaks and dips, are left out.", "A reflectance is a flat surface's at normal incidence, and the colour is that of its mirror reflection in daylight. They and ε are means over polarisations. The film is free-standing and has that mean ε, and the sunlight is AM1.5G. The sphere is far smaller than the wavelength, and a value for a range is a mean over photon energy. The dip is the lowest clear local minimum from 390 to 750 nm, and its place is only rough.", "The lowest plasmon is taken as the first energy at which ε₁ rises through zero with an ε₂ under 2, or under 5 if that zero is sharp. The strongest peak of energy loss can lie far higher. Over 8 eV ε₁ often grazes zero, so the plasmon can be many eV wide, and another zero could have counted. Its energy hasn't been tested against measurement."], "structure": {"cell": {"a": 3.194, "c": 38.498}, "sites": [["Mg", "3a", 0, 0, 0], ["Mg", "6c", 0, 0, 0.4007], ["Hf", "6c", 0, 0, 0.1976]], "relaxed_in": "r²SCAN", "starting_structure": "a calculated one from the Alexandria database"}, "values": {"unscreened_plasma_energy_of_free_electrons_eV": 3.78, "least_unscreened_plasma_energy_over_polarisations_eV": 3.23, "polarisation_of_plasmon_and_onset": "across c", "lowest_plasmon_eV": 13.65, "interband_onset_eV": null, "reflectance_percent": {"450 nm": 68, "550 nm": 77, "633 nm": 71, "650 nm": 71}, "permittivity_at_633_nm": {"ε1": -17, "ε2": 27}, "dip_in_reflectance": {"wavelength_nm": 410, "reflectance_percent": 61}, "interband_ε2": {"0.5 eV": 66, "0.75 eV": 79, "1 eV": 69, "1.25 eV": 56, "1.5 eV": 41, "2 eV": 26, "3 eV": 9.7, "5 eV": 2.9}, "plasmonic_quality_−ε1/ε2_at_633_nm": 0.62, "colour_CIELAB": {"L*": 89, "a*": -5, "b*": 5, "C*": 7}, "sunlight_absorbed_by_an_opaque_piece_percent": 28, "daylight_through_a_10_nm_film_percent": 19, "width_of_hyperbolic_range_eV": 0.0, "absorption_of_a_small_sphere_in_water_um2_per_um3": {"400 to 700 nm": 15, "700 to 1350 nm": 2.8}, "mean_interband_ε2_from_800_to_2500_nm": 64}, "ground_state": {"method": "r²SCAN", "program": "dft", "energy_above_hull_meV_per_atom": 39, "magnetic_order": "none"}, "notes_on_the_results": {"notes": ["The free electrons' plasma energy is 3.78 eV (4.0 across c and 3.2 along c). The plasmon is given for light polarised across c, where the crystal conducts best. That polarisation's ε₁ first rises through zero at 0.52 eV, but with an ε₂ of 83 that is too damped to count as a plasmon. The lowest zero that is sharp, or has little loss, is the plasmon at 13.65 eV.", "Up to 8 eV, the mean ε₂ of the transitions between bands has a local peak of 80 at 0.8 eV. For light polarised across c, the ε₂ of the transitions between bands is already over 1 at 0.3 eV, the lowest energy that is looked at, so no onset is given. A clear window, in which it stays under 1 just above the plasmon, is looked for only where the plasmon lies under 5 eV.", "At 633 nm, depending on the polarisation, it reflects 71% across c and 73% along c, a contrast of 2 points.", "The absorption of a small sphere of it in water has no strong, clear peak between 0.5 and 5 eV, but rises to 184 μm² per μm³ by 5 eV. The sphere's plasmon needs ε₁ near −3.5 and a small ε₂.", "From 0.82 eV to 1.17 eV, ε₁ is negative for one polarisation and positive for another, and that is the widest of several such stretches. But to count as hyperbolic it has to be larger in size than ε₂ in both, and no such range is 0.05 eV wide. Within that stretch it comes nearest at 1.04 eV, where ε is −22 + 68i across c and 25 + 72i along c."]}, "run_times": {"this_property": ["r²SCAN single point with independent-particle optics (5 atoms, 675 k-points, 86 bands, k·p interpolation between the k-points): 43 s on 4 vCPUs (AMD EPYC)."]}}